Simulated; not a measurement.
{"formula": "BiAuIn4Se8", "space_group": "R3m", "property": "band gap under pressure", "method": {"name": "r²SCAN+rVV10, from cells of slightly less and more volume with the shape and atoms relaxed, at 0 K", "program": "dft", "known_error": "In our tests of r²SCAN on nine mostly stiff crystals without moments, the gap's dE/d ln V was on average 1.0 eV from the measured one and its dE/dP 7 meV per GPa, though a soft crystal's error per GPa can be many times that."}, "notes": ["The remaining notes are on the crystal's structure and ground state.", "The ground state's two gaps alone don't show whether spin–orbit coupling has inverted the bands.", "Without spin–orbit coupling, the gap in r²SCAN+rVV10 of a compound of Pb, Bi or Po can be far wider than the real one, as it is in PbTe and Bi₂Te₃."], "caution": "Some of these results are doubtful; see the notes after them.", "values": {"gap_slope_with_pressure_meV_per_GPa": 7.5, "gap_slope_with_log_volume_eV": -0.47, "least_direct_gap_slope_with_log_volume_eV": -1.24, "hydrostatic_bulk_modulus_GPa": 63.0}, "structure": {"cell": {"a": 8.104, "c": 19.888}, "sites": [["Bi", "3a", 0, 0, 0], ["Au", "3a", 0, 0, 0.3638], ["In", "3a", 0, 0, 0.6175], ["In", "9b", 0.1736, 0.8264, 0.8255], ["Se", "3a", 0, 0, 0.2366], ["Se", "3a", 0, 0, 0.7522], ["Se", "9b", 0.1636, 0.8364, 0.0836], ["Se", "9b", 0.1732, 0.8268, 0.5693]], "relaxed_in": "r²SCAN+rVV10", "starting_structure": "a calculated one from the Alexandria database"}, "ground_state": {"method": "r²SCAN+rVV10", "program": "dft", "energy_above_hull_meV_per_atom": 46, "band_gap_eV": 0.16, "band_gap_with_spin_orbit_eV": 0.1, "magnetic_order": "none"}, "notes_on_the_results": {"notes": ["With 1% less and more volume (steps of 0.01 in ln V), and the shape and atoms relaxed, the pressure changes by +0.65 and −0.62 GPa, which is a bulk modulus of 63.0 GPa. Each 1% of volume changes a by 0.34% and c by 0.32%.", "The r²SCAN+rVV10 gap changes by +5 meV when squeezed and by −5 meV when stretched, so dE/d ln V is −0.47 eV and dE/dP is 7.5 meV per GPa.", "The least direct gap changes by +13 meV when squeezed and by −12 meV when stretched, so its dE/d ln V is −1.24 eV and its dE/dP is 19.7 meV per GPa.", "A slope of under 1 eV in the volume is within the method's error, so even its sign is unsure.", "Spin–orbit coupling may invert the bands, and these values, which leave it out, could then be far off."]}, "run_times": {"this_property": ["r²SCAN+rVV10 relaxation in a fixed cell, 5 runs (14 atoms, 5×5×5 k-mesh): from 14 s (1 step) to 44 s (6 steps) on 16 vCPUs (AMD EPYC), summing to 2.5 min.", "r²SCAN+rVV10 single point with band energies, 3 runs (14 atoms, 4×4×4 k-mesh, bands at 64 k-points): 18 to 25 s each on 16 vCPUs, summing to 63 s.", "Together these used 57 vCPU-minutes."]}}